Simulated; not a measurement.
{"formula": "ZnHf(SO4)3", "space_group": "R3c", "property": "Pockels effect", "method": {"name": "r²SCAN perturbation theory for χ⁽²⁾, the Raman tensors, the Born charges and the vibrations at Γ, in a clamped cell at 0 K and at low optical frequency", "program": "The DFT code, with our own scripts for combining those by Veithen, Gonze and Ghosez's formula", "known_error": "In our tests of χ⁽²⁾, from which the electrons' part follows, on 17 crystals with gaps over 1.5 eV in r²SCAN, a main entry was typically 15% from the one measured with infrared light and at worst 3 times it, in NaNO₂, and small entries were far rougher."}, "notes": ["The electrons' response keeps r²SCAN's own gap, which is about 5.4 eV on its k-mesh, though a mesh can miss the band edges. The electrons' part of r doesn't rest on the vibrations, and is given for its own best directions.", "r²SCAN can make the gap of an oxide of Zn far too narrow and the electrons' response too large, as in our tests it made ZnO's d₃₃ three times what Zu et al. (arXiv:2304.14532) measured.", "The values leave out spin–orbit coupling.", "The remaining notes are on the crystal's structure and ground state.", "The gap in r²SCAN is typically 20 to 30% too narrow, by our tests."], "structure": {"cell": {"a": 8.683, "c": 22.781}, "sites": [["Zn", "6a", 0, 0, 0.0016], ["Hf", "6a", 0, 0, 0.2086], ["S", "18b", 0.0095, 0.2933, 0.1023], ["O", "18b", 0.0334, 0.2084, 0.7596], ["O", "18b", 0.0443, 0.2155, 0.0513], ["O", "18b", 0.1573, 0.4615, 0.8216], ["O", "18b", 0.1545, 0.47, 0.1139]], "relaxed_in": "r²SCAN", "starting_structure": "a calculated one from the Materials Project"}, "values": {"largest_r_pm_per_V": null, "largest_n3r_pm_per_V": null, "largest_n3r_over_the_permittivity_along_the_field_pm_per_V": null, "largest_electrons_part_pm_per_V": 0.68, "refractive_indices_for_light_polarised": {"across c": 1.613, "along c": 1.597}}, "ground_state": {"method": "r²SCAN", "program": "dft", "energy_above_hull_meV_per_atom": 0, "magnetic_order": "none"}, "notes_on_the_results": {"notes": ["No r is given. A vibration at Γ is imaginary, at 57i cm⁻¹, so in r²SCAN the crystal would distort, unless zero-point motion or heat holds it. The ions' response is given only at a minimum. That vibration's kinetic energy is 97% O. Moving the atoms along the vibration at 57i cm⁻¹ would lower the space group to R3."]}, "run_times": {"this_property": ["r²SCAN DFPT Raman tensors and χ⁽²⁾ with their ground state (34 atoms, 2×2×2 k-mesh, further k-points of its own for the field's response): 2.5 min on 16 vCPUs (Intel Xeon).", "r²SCAN DFPT Γ-point phonons, permittivity and Born charges with their ground state (34 atoms, 25 k-points, further k-points of its own for the field's response): 93 s on 16 vCPUs (AMD EPYC).", "Together these used 64 vCPU-minutes."]}}